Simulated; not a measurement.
{"series": "Wet etching by H₂SO₄, with 3 further water molecules: Si–OSiH₃, with OH or CH₃ on the centre", "what_changes": "the number of CH₃ groups on the centre", "about": "These values are gathered from the members' own records, and the series may have further members that aren't given here. A pair of members is compared in the methods that have both. The methods disagree on it if two put it in opposite orders, each by more than any stated margin, and it's otherwise too close to tell if one is within that margin. Signs are counted likewise. A percentage is null where the mean size is within the margin. Agreement between methods doesn't show that they're right.", "quantities": [{"quantity": "the free-energy barrier at 25 °C, in kJ/mol, as the largest rise from the separate reactants, their complex or an intermediate", "methods_and_checks": ["Each cluster is a free molecule, whose name gives the bond that breaks after a dash, or as atoms 1 and 2 of its SMILES, and one step's rate isn't a film's etch rate. The functionals' values are def2-TZVPD single points by PySCF 2.15.1, in SMD water unless another continuum is named, on B3LYP-D4's structures, which a learned potential proposed, and with B3LYP-D4's vibrations. Any CCSD(T) is Psi4 1.11's DLPNO, with MP2's correction to the basis limit and ωB97M-V's solvation. The separate reactants are the cluster alone, and the etchant with its waters, each at 1 mol/L but for water, which is pure. Every method's barrier is along the path whose top is the lowest found by ωB97M-V, though it may start from a minimum beside that path, and every method's highest free energy is on that same path, which needn't be the lowest by the other methods. These calculations missed their check against measurements. ωB97M-V's barriers are 13 kJ/mol (17%) off on average for molecules in water, and order 49 of 53 clearly different pairs rightly, but its differences are about as far off as the measured ones are large. Against films' etch rates it's 27 kJ/mol (30%) off for Si, Ge and their compounds, and 44 (54%) too low for metals' oxides. It orders only 24 of 35 clear pairs of films rightly, and wrongly makes nitride faster than silica in dilute HF, and Ge slower than Si in H₂O₂.", "The etchant's parts start together, and the cost of bringing them together from a dilute bath is left out."], "members": [{"member": "Si(OH)₃–OSiH₃", "note": "Associative. Its zero leaves out the coming together of HSO₄⁻ and H₃O⁺ from a dilute bath, whose free energy is +21 kJ/mol by ωB97M-V at 1 mol/L, from three waters round each.", "ωB97M-V": 65.8, "PBE0-D3(BJ)": 69.2, "r²SCAN-D4": 66.5, "LC-ωPBE-D3(BJ)": 69.9, "ωB97M-V in C-PCM": 65.0}, {"member": "Si(CH₃)(OH)₂–OSiH₃", "note": "Associative. Its zero leaves out the coming together of HSO₄⁻ and H₃O⁺ from a dilute bath, whose free energy is +21 kJ/mol by ωB97M-V at 1 mol/L, from three waters round each.", "ωB97M-V": 81.3, "PBE0-D3(BJ)": 81.4, "r²SCAN-D4": 78.3, "LC-ωPBE-D3(BJ)": 80.3, "ωB97M-V in C-PCM": 70.6}, {"member": "Si(CH₃)₃–OSiH₃", "note": "Direct. Its zero leaves out the coming together of HSO₄⁻ and H₃O⁺ from a dilute bath, whose free energy is +21 kJ/mol by ωB97M-V at 1 mol/L, from three waters round each.", "ωB97M-V": 88.1, "PBE0-D3(BJ)": 98.7, "r²SCAN-D4": 100.4, "LC-ωPBE-D3(BJ)": 92.8, "ωB97M-V in C-PCM": 85.3}], "agreement": {"margin": 4.0, "all methods": {"on_each_member's_sign": {"agree": 3, "disagree": 0}, "on_each_pair's_order": {"agree": 3, "disagree": 0}}, "PBE0-D3(BJ) against ωB97M-V": {"on_each_member's_sign": {"agree": 3, "disagree": 0}, "on_each_pair's_order": {"agree": 3, "disagree": 0}, "mean_difference": 4.7, "mean_absolute_difference_as_percent_of_the_mean_size": 6.0, "mean_absolute_difference_in_changes_between_members_as_percent_of_their_mean_size": 47.1}, "r²SCAN-D4 against ωB97M-V": {"on_each_member's_sign": {"agree": 3, "disagree": 0}, "on_each_pair's_order": {"agree": 3, "disagree": 0}, "mean_difference": 3.33, "mean_absolute_difference_as_percent_of_the_mean_size": 6.8, "mean_absolute_difference_in_changes_between_members_as_percent_of_their_mean_size": 68.6}, "LC-ωPBE-D3(BJ) against ωB97M-V": {"on_each_member's_sign": {"agree": 3, "disagree": 0}, "on_each_pair's_order": {"agree": 3, "disagree": 0}, "mean_difference": 2.6, "mean_absolute_difference_as_percent_of_the_mean_size": 4.2, "mean_absolute_difference_in_changes_between_members_as_percent_of_their_mean_size": 25.6}, "ωB97M-V in C-PCM against ωB97M-V": {"on_each_member's_sign": {"agree": 3, "disagree": 0}, "on_each_pair's_order": {"agree": 3, "disagree": 0}, "mean_difference": -4.77, "mean_absolute_difference_as_percent_of_the_mean_size": 6.1, "mean_absolute_difference_in_changes_between_members_as_percent_of_their_mean_size": 44.4}}}, {"quantity": "the path's highest free energy above the separate reactants at 25 °C, in kJ/mol", "methods_and_checks": ["Each cluster is a free molecule, whose name gives the bond that breaks after a dash, or as atoms 1 and 2 of its SMILES, and one step's rate isn't a film's etch rate. The functionals' values are def2-TZVPD single points by PySCF 2.15.1, in SMD water unless another continuum is named, on B3LYP-D4's structures, which a learned potential proposed, and with B3LYP-D4's vibrations. Any CCSD(T) is Psi4 1.11's DLPNO, with MP2's correction to the basis limit and ωB97M-V's solvation. The separate reactants are the cluster alone, and the etchant with its waters, each at 1 mol/L but for water, which is pure. Every method's barrier is along the path whose top is the lowest found by ωB97M-V, though it may start from a minimum beside that path, and every method's highest free energy is on that same path, which needn't be the lowest by the other methods. These calculations missed their check against measurements. ωB97M-V's barriers are 13 kJ/mol (17%) off on average for molecules in water, and order 49 of 53 clearly different pairs rightly, but its differences are about as far off as the measured ones are large. Against films' etch rates it's 27 kJ/mol (30%) off for Si, Ge and their compounds, and 44 (54%) too low for metals' oxides. It orders only 24 of 35 clear pairs of films rightly, and wrongly makes nitride faster than silica in dilute HF, and Ge slower than Si in H₂O₂.", "The etchant's parts start together, and the cost of bringing them together from a dilute bath is left out."], "members": [{"member": "Si(OH)₃–OSiH₃", "ωB97M-V": 65.8, "PBE0-D3(BJ)": 69.2, "r²SCAN-D4": 66.5, "LC-ωPBE-D3(BJ)": 69.9, "ωB97M-V in C-PCM": 65.0}, {"member": "Si(CH₃)(OH)₂–OSiH₃", "ωB97M-V": 81.3, "PBE0-D3(BJ)": 81.4, "r²SCAN-D4": 78.3, "LC-ωPBE-D3(BJ)": 80.3, "ωB97M-V in C-PCM": 70.6}, {"member": "Si(CH₃)₃–OSiH₃", "ωB97M-V": 88.1, "PBE0-D3(BJ)": 98.7, "r²SCAN-D4": 100.4, "LC-ωPBE-D3(BJ)": 92.8, "ωB97M-V in C-PCM": 85.3}], "agreement": {"margin": 4.0, "all methods": {"on_each_member's_sign": {"agree": 3, "disagree": 0}, "on_each_pair's_order": {"agree": 3, "disagree": 0}}, "PBE0-D3(BJ) against ωB97M-V": {"on_each_member's_sign": {"agree": 3, "disagree": 0}, "on_each_pair's_order": {"agree": 3, "disagree": 0}, "mean_difference": 4.7, "mean_absolute_difference_as_percent_of_the_mean_size": 6.0, "mean_absolute_difference_in_changes_between_members_as_percent_of_their_mean_size": 47.1}, "r²SCAN-D4 against ωB97M-V": {"on_each_member's_sign": {"agree": 3, "disagree": 0}, "on_each_pair's_order": {"agree": 3, "disagree": 0}, "mean_difference": 3.33, "mean_absolute_difference_as_percent_of_the_mean_size": 6.8, "mean_absolute_difference_in_changes_between_members_as_percent_of_their_mean_size": 68.6}, "LC-ωPBE-D3(BJ) against ωB97M-V": {"on_each_member's_sign": {"agree": 3, "disagree": 0}, "on_each_pair's_order": {"agree": 3, "disagree": 0}, "mean_difference": 2.6, "mean_absolute_difference_as_percent_of_the_mean_size": 4.2, "mean_absolute_difference_in_changes_between_members_as_percent_of_their_mean_size": 25.6}, "ωB97M-V in C-PCM against ωB97M-V": {"on_each_member's_sign": {"agree": 3, "disagree": 0}, "on_each_pair's_order": {"agree": 3, "disagree": 0}, "mean_difference": -4.77, "mean_absolute_difference_as_percent_of_the_mean_size": 6.1, "mean_absolute_difference_in_changes_between_members_as_percent_of_their_mean_size": 44.4}}}, {"quantity": "the free energy of the whole reaction with the neutral reagent, between separate molecules with no explicit water at 25 °C, in kJ/mol", "methods_and_checks": ["Each cluster is a free molecule, whose name gives the bond that breaks after a dash, or as atoms 1 and 2 of its SMILES, and one step's rate isn't a film's etch rate. The functionals' values are def2-TZVPD single points by PySCF 2.15.1, in SMD water unless another continuum is named, on B3LYP-D4's structures, which a learned potential proposed, and with B3LYP-D4's vibrations. Any CCSD(T) is Psi4 1.11's DLPNO, with MP2's correction to the basis limit and ωB97M-V's solvation. The separate reactants are the cluster alone, and the etchant with its waters, each at 1 mol/L but for water, which is pure.", "Against eight measured equilibria, ωB97M-V's net reactions are 28 kJ/mol (109%) too favourable for the four in which HF replaces a borate's OH, and 6 (47%) off on average for the rest."], "members": [{"member": "Si(OH)₃–OSiH₃", "ωB97M-V": 19.1, "PBE0-D3(BJ)": 19.3, "r²SCAN-D4": 19.0, "LC-ωPBE-D3(BJ)": 19.5, "CCSD(T)": 20.1, "ωB97M-V in C-PCM": 19.7}, {"member": "Si(CH₃)(OH)₂–OSiH₃", "ωB97M-V": 9.0, "PBE0-D3(BJ)": 9.0, "r²SCAN-D4": 9.6, "LC-ωPBE-D3(BJ)": 9.0, "CCSD(T)": 10.5, "ωB97M-V in C-PCM": 10.7}, {"member": "Si(CH₃)₃–OSiH₃", "ωB97M-V": -4.0, "PBE0-D3(BJ)": -3.1, "r²SCAN-D4": -1.0, "LC-ωPBE-D3(BJ)": -4.8, "CCSD(T)": -2.4, "ωB97M-V in C-PCM": -0.6}], "agreement": {"margin": 4.0, "all methods": {"on_each_member's_sign": {"agree": 2, "disagree": 0, "too_close_to_tell": 1}, "on_each_pair's_order": {"agree": 3, "disagree": 0}}, "PBE0-D3(BJ) against ωB97M-V": {"on_each_member's_sign": {"agree": 2, "disagree": 0, "too_close_to_tell": 1}, "on_each_pair's_order": {"agree": 3, "disagree": 0}, "mean_difference": 0.367, "mean_absolute_difference_as_percent_of_the_mean_size": 3.4, "mean_absolute_difference_in_changes_between_members_as_percent_of_their_mean_size": 3.9}, "r²SCAN-D4 against ωB97M-V": {"on_each_member's_sign": {"agree": 2, "disagree": 0, "too_close_to_tell": 1}, "on_each_pair's_order": {"agree": 3, "disagree": 0}, "mean_difference": 1.17, "mean_absolute_difference_as_percent_of_the_mean_size": 11.5, "mean_absolute_difference_in_changes_between_members_as_percent_of_their_mean_size": 13.4}, "LC-ωPBE-D3(BJ) against ωB97M-V": {"on_each_member's_sign": {"agree": 2, "disagree": 0, "too_close_to_tell": 1}, "on_each_pair's_order": {"agree": 3, "disagree": 0}, "mean_difference": -0.133, "mean_absolute_difference_as_percent_of_the_mean_size": 3.7, "mean_absolute_difference_in_changes_between_members_as_percent_of_their_mean_size": 5.2}, "CCSD(T) against ωB97M-V": {"on_each_member's_sign": {"agree": 2, "disagree": 0, "too_close_to_tell": 1}, "on_each_pair's_order": {"agree": 3, "disagree": 0}, "mean_difference": 1.37, "mean_absolute_difference_as_percent_of_the_mean_size": 12.8, "mean_absolute_difference_in_changes_between_members_as_percent_of_their_mean_size": 2.6}, "ωB97M-V in C-PCM against ωB97M-V": {"on_each_member's_sign": {"agree": 2, "disagree": 0, "too_close_to_tell": 1}, "on_each_pair's_order": {"agree": 3, "disagree": 0}, "mean_difference": 1.9, "mean_absolute_difference_as_percent_of_the_mean_size": 17.8, "mean_absolute_difference_in_changes_between_members_as_percent_of_their_mean_size": 12.1}}}]}